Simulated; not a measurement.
{"formula": "Ba4PdCu", "space_group": "P2/m", "property": "orbital make-up of the electronic states", "method": {"name": "r²SCAN+rVV10, with Löwdin's projections of the states", "program": "our DFT code", "known_error": "In our tests on 61 crystals, our DFT code and VASP agreed within 0.05 eV on a centre and 1 point on a share nine times in ten, but another choice of orbitals often changes a share by 10 to 60% of itself, and typically moves a centre by 0.1 eV, or by 0.3 for an early metal's d and 0.7 for a metal's p."}, "notes": ["Our DFT code projects the states on free atoms' orbitals, made orthogonal by Löwdin's method, and our own script averages over energy, so counts and shares are approximate.", "A shell's centre is the mean energy of the middle 80% of its filled states, over all its element's atoms, and its marks are the means around their 10% and 90% points. Its count includes its share of the bonds, so a formally empty shell has one too.", "Energies are from the Fermi level, and states are counted down to −12 eV, or −17 for Ba 5p. A shell may have gaps between its marks, so its centre is a mean and needn't be a level. Weight in a distant band can pull a mark far out, and the centre too.", "Densities of states are of both spins, and are converged to about 5%, except beside narrow peaks and in dips. Those at the Fermi level are averaged over about 0.1 eV, so beside a steep edge they take in its tail.", "The rest of the states lies in shells that aren't named, such as most elements' outer s, or in no orbital, as between the atoms. Most metals' empty p shells aren't projected on, so their neighbours' counts and shares take in part of that weight.", "The empty d shell of Ba is projected on for the shares, and not for the counts.", "The d shell of Ba is wide enough to take in part of the neighbours' states, so its weight at the Fermi level can be too high.", "These states are calculated without spin–orbit coupling, which would split Ba 5p."], "caution": "The crystal's structure or ground state is in some doubt; see the notes after the results.", "values": {"filled_shells": {"Ba 5p": {"electrons_per_atom": 6.0, "centre_eV": -14.39, "lower_mark_eV": -14.6, "upper_mark_eV": -14.3}, "Pd 4d": {"electrons_per_atom": 9.7, "centre_eV": -3.07, "lower_mark_eV": -3.2, "upper_mark_eV": -2.9}, "Cu 3d": {"electrons_per_atom": 9.9, "centre_eV": -3.08, "lower_mark_eV": -3.2, "upper_mark_eV": -3.0}}, "states_at_the_fermi_level_per_eV_per_atom": 0.76, "mean_states_per_eV_per_atom_in_ranges_from_the_fermi_level": {"−1.5 to 0 eV": 0.54, "−0.3 to 0 eV": 0.63, "0 to 0.3 eV": 0.87, "0 to 1.5 eV": 1.54}, "shares_at_the_fermi_level_percent": {"Ba 5d": 71, "Pd 4d": 1, "the rest": 28}, "states_at_the_fermi_level_per_eV_per_atom_of_its_element": {"Ba 5d": 0.81, "Pd 4d": 0.036, "Cu 3d": 0.02}}, "structure": {"cell": {"a": 7.763, "b": 4.611, "c": 8.042, "beta": 110.43}, "sites": [["Ba", "2m", 0.2362, 0, 0.7536], ["Ba", "2n", 0.239, 0.5, 0.241], ["Pd", "1a", 0, 0, 0], ["Cu", "1f", 0, 0.5, 0.5]], "relaxed_in": "r²SCAN+rVV10", "starting_structure": "a calculated one from the Alexandria database"}, "ground_state": {"method": "r²SCAN+rVV10", "program": "our DFT code", "energy_above_hull_meV_per_atom": 57, "magnetic_order": "ferromagnetic", "kind_of_order_is_decided_in_this_method": false}, "notes_on_the_results": {"notes": ["Within 1.5 eV of the Fermi level the density of states, per eV and atom and averaged over about 0.1 eV, is highest (2.37) at +1.10 eV. Within 1.5 eV of the Fermi level it is lowest (0.12) at the lower end of that range.", "The remaining notes are on the crystal's structure and ground state.", "The magnetic order is undecided, since no order with opposed spins was tried. DFT often gives a metal weak moments that the real one lacks, so this one's may not be real."]}, "run_times": {"this_property": ["Our DFT code, r²SCAN+rVV10 single point with density of states, 4 runs (6 atoms, 1,134-point k-mesh for the density of states, spin-polarised): from 1.7 min (200 k-points) to 9.8 min (672 k-points) on 16 vCPUs (AMD EPYC), summing to 21 min.", "Of these, the runs added for the analysis of the shells (methods run: r²SCAN+rVV10) used 3.2 vCPU-hours.", "Of these, the runs added for the analysis of the Fermi level (methods run: r²SCAN+rVV10) used 2.5 vCPU-hours.", "A calculation may also rest on runs that weren't added for it."]}}